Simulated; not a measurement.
{"formula": "Tl2Mn3F8", "space_group": "C2/m", "property": "a calculation that gave no result", "of": {"calculation": "magnetocrystalline anisotropy", "settings": {"functional": "r2SCAN", "self-consistent": false}}, "method": {"name": "magnetocrystalline anisotropy, for the crystal as relaxed in r²SCAN+U (U = 1.7 eV on Mn)", "program": "dft"}, "notes": ["The remaining notes are on the crystal's structure and ground state.", "In our tests on five chlorides and bromides, the gap in r²SCAN with a U was up to 1.5 eV too narrow. We have tested no fluoride, whose gap may be several eV too narrow.", "With spin–orbit coupling a gap in r²SCAN+U is usually too narrow, so it needn't be nearer the real one than the gap without.", "r²SCAN+U can choose the wrong magnetic order, or give one to a crystal that really has none."], "caution": "The crystal's structure or ground state is in some doubt; see the notes after the results.", "structure": {"cell": {"a": 13.099, "b": 6.594, "c": 5.639, "beta": 109.36}, "sites": [["Tl", "4i", 0.2855, 0, 0.8342], ["Mn", "2a", 0, 0, 0], ["Mn", "4h", 0, 0.2573, 0.5], ["F", "4i", 0.0853, 0, 0.4006], ["F", "4i", 0.4023, 0, 0.537], ["F", "8j", 0.0886, 0.2224, 0.884]], "relaxed_in": "r²SCAN+U (U = 1.7 eV on Mn)", "starting_structure": "a calculated one from the Alexandria database"}, "ground_state": {"method": "r²SCAN+U", "program": "dft", "energy_above_hull_meV_per_atom": 56, "magnetic_order": "ferromagnetic", "kind_of_order_is_decided_in_this_method": false}, "notes_on_the_results": {"notes": ["The anisotropy is not settled, since the spins' response to spin–orbit coupling comes out unstable. An unstable response may be the method's fault, or the calculated collinear order may be no minimum.", "The remaining notes are on the crystal's structure and ground state.", "The magnetic order is undecided, since the lowest states are too close to rank with confidence.", "The gap depends on the order: in r²SCAN+U and on the same k-points, another state, with opposed spins and no net moment, has a gap that is 0.13 eV wider."]}, "run_times": {"this_calculation": ["r²SCAN single point with force-theorem magnetic anisotropy, stopped by an error, 3 runs (13 atoms, 48 k-points, spin-polarised): 31 to 48 s each on 16 vCPUs (Intel Xeon), summing to 1.9 min."]}}